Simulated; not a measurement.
{"formula": "CsNiF3", "space_group": "R-3m", "property": "surface energy and band edges", "of": {"face": "(1 0 -1 1)", "termination": "half a plane of CsF, with Cs at 1.11 Å beneath it as cut"}, "method": {"name": "r²SCAN+U (U = 2.4 eV on Ni) on a slab, with HSE06 for the band edges that are marked so", "program": "dft", "known_error": "Magnets with a gap are untested, and on ten faces of other crystals ionisation energies were on average 0.8 eV too low in r²SCAN and 0.4 eV off in HSE06, and up to 1.7 and 1.1 too low. No slab in those tests had a U."}, "notes": ["The slab was started in the crystal's magnetic order, and no other was tried at the face.", "The band edges are the crystal's own, and leave out the face's states in the gap.", "The moments are sizes, for each element's outermost atoms, however deep those lie. Each is within a sphere whose radius is about 0.4 of its atom's shortest bond, so a change in that bond at the face changes the value by that alone.", "The cut leaves half of one plane on each side, and a face that ends in a whole plane can have very different values.", "The cut breaks 25.5 Cs–F (3.07 to 3.19 Å) and 2.1 Ni–F (2.05 Å) bonds per nm², for the two new faces together.", "With a U, the d or f electrons at a face may have several states, and no other was sought.", "The slab is bare and stoichiometric. A learned potential (PET-OMat) chose its cut and starting positions, from which r²SCAN+U relaxed it, with its middle held. A reconstruction may have been missed.", "The remaining notes are on the crystal's structure and ground state.", "In our tests on five chlorides and bromides, the gap in r²SCAN with a U was up to 1.5 eV too narrow. We have tested no fluoride, whose gap may be several eV too narrow.", "r²SCAN+U can choose the wrong magnetic order, or give one to a crystal that really has none."], "structure": {"cell": {"a": 6.149, "c": 22.292}, "sites": [["Cs", "3a", 0, 0, 0], ["Cs", "6c", 0, 0, 0.2147], ["Ni", "3b", 0, 0, 0.5], ["Ni", "6c", 0, 0, 0.3793], ["F", "9e", 0.5, 0, 0], ["F", "18h", 0.1421, 0.8579, 0.5595]], "relaxed_in": "r²SCAN+U (U = 2.4 eV on Ni)", "starting_structure": "a calculated one from the Materials Project", "slab": {"atoms": 90, "thickness_A": 15.5, "surface_cell": {"a": 6.15, "b": 15.28, "gamma": 90.0}}}, "values": {"surface_energy_J_per_m2": 0.33, "ionisation_energy_eV": 6.1, "electron_affinity_eV": 1.13, "ionisation_energy_hse06_eV": 6.69, "electron_affinity_hse06_eV": 0.59, "gap_at_face_eV": 3.89, "filled_surface_states_above_valence_top_eV": 0.3, "empty_surface_states_below_conduction_bottom_eV": 0.78, "tensile_surface_stress_averaged_over_directions_N_per_m": 0.3, "outer_atoms_move_out_from_slab_middle_A": {"F": -0.27, "Cs": -0.11}, "moment_within_spheres_of_topmost_atoms_μB": {"Ni": 1.71}, "their_moment_within_spheres_in_the_crystal_μB": {"Ni": 1.75}}, "ground_state": {"method": "r²SCAN+U", "program": "dft", "energy_above_hull_meV_per_atom": 0, "magnetic_order": "antiferromagnetic"}, "notes_on_the_results": {"notes": ["Another cut of this face gives 0.33 J/m², as the mean of its two sides."]}, "run_times": {"this_property": ["The learned potential PET-OMat, first guess at the structure, which DFT may not use (30 atoms): 10 s on 4 vCPUs (AMD EPYC).", "The learned potential PET-OMat, screening and relaxations of candidate slabs, 5 runs: from 9 s (at most 96 atoms) to 4.3 min (at most 200 atoms, 6 faces) on 16 vCPUs, summing to 13 min.", "r²SCAN+U single point, 15 runs (spin-polarised): from 21 s (60 atoms, 2 k-points, cell with vacuum) to 13 min (180 atoms, 4 k-points, cell with vacuum) on 16 vCPUs (AMD EPYC), summing to 44 min.", "r²SCAN+U single point, 3 runs (270 atoms, 4 k-points, spin-polarised, cell with vacuum): 10 to 12 min each on 32 vCPUs (AMD EPYC), summing to 33 min.", "r²SCAN+U relaxation in a fixed cell, 6 runs (spin-polarised, cell with vacuum): from 62 s (60 atoms, 6 k-points, 4 steps) to 2.8 min (90 atoms, 6 k-points, 5 steps) on 16 vCPUs (AMD EPYC), summing to 11 min.", "r²SCAN+U relaxation in a fixed cell, 3 runs (3 k-points, spin-polarised, cell with vacuum): from 5.2 min (180 atoms, 5 steps) to 18 min (270 atoms, 6 steps) on 32 vCPUs (AMD EPYC), summing to 30 min.", "r²SCAN+U single point with band energies, 3 runs (8 k-points, spin-polarised, cell with vacuum): from 3.7 min (90 atoms, bands at 14 k-points) to 9.7 min (150 atoms, bands at 17 k-points) on 16 vCPUs (AMD EPYC), summing to 18 min.", "r²SCAN+U single point with band energies (30 atoms, 16 k-points, bands at 1 k-point, spin-polarised): 21 s on 4 vCPUs (AMD EPYC).", "r²SCAN+U single point with band energies (270 atoms, 4 k-points, bands at 11 k-points, spin-polarised, cell with vacuum): 29 min on 32 vCPUs (AMD EPYC).", "HSE06 single point, 4 runs (spin-polarised): from 54 s (30 atoms, 16 k-points) to 3.5 min (90 atoms, 2 k-points, cell with vacuum) on 16 vCPUs (AMD EPYC), summing to 9.0 min.", "Together these used 75 vCPU-hours.", "These runs were for 5 cuts of its faces together."]}}